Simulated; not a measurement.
{"formula": "Bi2S3", "space_group": "Pnma", "property": "the bulk modulus, at the volume where the RPA's energy is least", "method": {"name": "the RPA on the bulk modulus, starting from the crystal as relaxed in r²SCAN+rVV10", "program": "VASP 6.6.1; our DFT code", "by_quantity": ["bulk modulus: RPA; Reuss's bound; only a stand-in for this quantity"], "in_general": "Exact exchange plus correlation in the random-phase approximation (RPA), on r²SCAN's orbitals (usually PBEsol's with Na), at five volumes, without vibrations. The ground state's method gives the curve's shape. Against measurements listed by Goldzak et al. (2022) and Levämäki et al. (2014), it missed on average by 2% for seven simple insulators, 4% for ten nonmagnetic transition metals and 7% for five soft metals. r²SCAN missed by 3, 8 and 6%. VASP gives the exchange and correlation energies, or our DFT code for a soft metal, and the other repeats them only in a separate check. Our own scripts choose the cells, combine and extrapolate the runs, and fit the curve.", "caveats": ["The error is judged from the energies' scatter and their changes with the settings, and from the error of the volume, on which a modulus depends steeply. It leaves out the RPA's own error."]}, "notes": ["The exact exchange has a correction for the frozen outer core of Bi, from separate runs with and without those shells in the valence.", "The error is judged from the energies' scatter and their changes with the settings, and from the error of the volume, on which a modulus depends steeply. It leaves out the RPA's own error. The calculations went as far as 16 k-points, with reduced cutoffs on the finest mesh."], "structure": {"cell": {"a": 11.361, "b": 3.987, "c": 11.076}, "sites": [["Bi", "4c", 0.0132, 0.25, 0.1742], ["Bi", "4c", 0.3393, 0.25, 0.9672], ["S", "4c", 0.0491, 0.25, 0.6286], ["S", "4c", 0.2141, 0.25, 0.3067], ["S", "4c", 0.3784, 0.25, 0.5573]], "relaxed_in": "r²SCAN+rVV10", "starting_structure": "a measured one from the Crystallography Open Database"}, "values": {"bulk_modulus_by_the_RPA_in_GPa": "36 (Reuss's bound; only a stand-in for this quantity)"}, "notes_on_the_results": {"notes": ["VASP calculated the energy by the RPA, with exact exchange, on r²SCAN's orbitals, at 20.54, 22.70, 25.09, 27.72 and 30.64 Å³ per atom. The cell's shape changes as it does under a slight pressure in r²SCAN+rVV10. At each volume, r²SCAN+rVV10 relaxed the atoms.", "Bulk modulus by the RPA: 36 ± 5 GPa, at zero pressure and without vibrations. That is at 24.85 Å³ per atom, where its energy is least.", "From the same cells r²SCAN+rVV10 gives 35 GPa, at its own 25.09 Å³ per atom. The two methods' own moduli differ by no more than the error, so this doesn't settle which is the larger.", "Both methods' values here are for a cell whose shape is free, which is Reuss's bound. This crystal yields unevenly, so in r²SCAN+rVV10 Hill's mean, which a ground state's stiffness gives, is about 8% higher. That difference comes from the definition, and not from the method.", "At those volumes the RPA's energy lies 160, 29, 0, 26 and 75 meV per atom above the lowest of them, and r²SCAN+rVV10's figures are 178, 34, 0, 21 and 68.", "r²SCAN+rVV10's curve is scaled and tilted to fit the RPA's energies, which scatter about it by 0.3 meV per atom. The symmetry is kept, so nothing here tests whether the crystal is stable."], "on_the_method": {"uncertainty_of_the_calculation": {"bulk modulus": "4.2 GPa"}}}, "run_times": {"this_calculation": ["Our DFT code, r²SCAN+rVV10 relaxation in a fixed cell, 8 runs (20 atoms, 90 k-points): from 56 s to 4.0 min (both of those: 7 steps) on 16 vCPUs, summing to 16 min."]}}